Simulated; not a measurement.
{"conductor": "TaN (WC type)", "space_group": "P-6m2 (187)", "shape": "a free-standing wire along [0001]", "atoms_in_the_bare_cut's_repeat": "Ta8N8", "nominal_diameter_nm_at_r²SCAN's_lattice": 0.87, "series": ["The wires of TaN (WC type) along [0001]", "Conductors' bare wires of about 0.8 nm in diameter"], "about": "The ballistic conductance counts the channels that are open along the current, with the atoms at rest. It's the most that this perfect periodic structure could pass, with ideal contacts, and isn't a resistivity: a real line conducts far less once it's longer than a mean free path, and roughness can scatter its surface's states most.", "method": "Plane-wave PAW DFT in VASP, in r²SCAN, PBEsol and RPBE, at 450 eV, with the datasets N and Ta_pv, about 11 Å of vacuum and no dipole correction. The structure is r²SCAN's, and in PBEsol and RPBE it's scaled evenly to that method's own bulk volume, without being relaxed again. The self-consistent run, which gives the work function, has a Gaussian smearing of 0.06 eV, and k-points that span 60 Å or more. In its fixed potential we took the bands and their slopes at 72 k-points in r²SCAN, on a mesh that is 3 times as fine near the Fermi level. Our own script then continued each level linearly across its cell of that mesh, found the chemical potential at 300 K, and averaged the number of open channels over the electrons' energies. The bulk's values are calculated likewise, along the same direction. The nominal diameter and cross-section are those of a cylinder that holds the conductor's atoms at the bulk's mean volume for an atom. The excess energy is at 0 K, over as much of the bulk crystal as its atoms make. 1 fΩ m² is 10⁻¹⁵ Ω m², and one quantum is 77.5 µS.", "structure_found_by": "Of the round cuts of about this diameter through the crystal, we took the one that breaks the fewest bonds for its girth and keeps near the formula, by a count of bonds and not by DFT. It keeps r²SCAN's bulk lattice along its axis, in the shortest repeat. PBEsol relaxed all its atoms, both as cut and from a shaken start with no symmetry. The shaken one ended no lower, to within 6 meV, so r²SCAN then relaxed the other. Longer repeats and other packings weren't searched, so it needn't be the lowest form, and a real wire might reconstruct or break up. r²SCAN's relaxation has 0.1 eV of smearing, and k-points that span 40 Å or more. With those it also tried a start with parallel moments and one with mixed signs. The cell is 0.194 eV lower with moments, so it was relaxed again with them. r²SCAN's final run at that structure had a largest moment of 0.47 μB and a conductance along [0001] of 0.604 per fΩ m². It started from the relaxation's moments on the atoms, which needn't restart the relaxation's state. Another start ended 18 meV lower, with a largest moment of 0.49 μB and a conductance along [0001] of 0.497 per fΩ m². On k-points that span 150 Å, a new start gained 14.6 meV at best. We then relaxed it once more, from that other start, with those k-points and the final run's smearing, and with each stage taking the last one's density. It then lay 16 meV below the first of those two states. The results are all at this last structure, where the other methods start from its moments, and take a start from larger ones only if it ends over 3 meV lower. Another magnetic order may be lower still.", "tests": "Our sums gave free electrons' exact conductance within 1% in one, two and three dimensions, but they can miscount at a node or a small gap, usually upwards, unless the mesh there is very fine. Several metals' bulk conductances are within about 1% of those that a second code, our DFT code, gave by another method, and CoSi's and CuAl2's within 3%. A finer mesh moved most tested bulks' by at most about 1%. In six wires, of Cu, Ru, Mo, NiAl, CoSi and NbAs, a cutoff of 600 eV, 5 Å more vacuum or denser k-points in the self-consistent run moved r²SCAN's conductance by at most 1.3%, its excess energy by 0.2% and its work function by 0.09 eV (2%). Two other settings matter more. ", "lab_check": "The conductance hasn't been checked against measurements. The work functions missed our check, on 24 clean faces of ten elements, in films of 1.5 nm or more, against Derry, Kern and Worth's recommended values (as arXiv:1902.07811 quotes them). On average r²SCAN's were 0.28 eV (5.9%) off, PBEsol's 0.20 eV (4.2%) and RPBE's 0.41 eV (8.7%), mostly too low, where our mark was 5%. Their changes between faces were 38 to 43% off, against a mark of 35%, though about 89% had the right sign.", "doubts": ["Some of these results are doubtful; see the notes after them."], "results": {"r²SCAN": {"ballistic_conductance_along": {"[0001]": {"in_quanta_of_2e2_over_h": 3.78, "per_area_of_the_cross_section_per_fOhm_m2": 0.49, "the_bulk's_per_fOhm_m2": 0.0236, "over_the_bulk's": 20.8, "quanta_with_the_chemical_potential_shifted_by_eV": {"-0.2": 4.66, "-0.1": 4.44, "+0.1": 4.16, "+0.2": 5.43}, "percent_in_the_up_spin": 34, "conductivity_over_the_bulk's_if_all_states_had_one_lifetime": 34.0}}, "density_of_states_at_the_chemical_potential_per_eV_and_atom_of_the_conductor": 0.182, "the_bulk's_density_of_states": 0.0277, "work_function_eV": 4.26, "excess_energy_eV_per_atom": 0.877, "excess_energy_per_nominal_surface_J_m2": 2.84, "moments_in_the_atoms'_spheres_muB": {"least": -0.35, "most": 0.49, "sum": 0.31}}, "PBEsol": {"lengths_scaled_by": 0.9952, "ballistic_conductance_along": {"[0001]": {"in_quanta_of_2e2_over_h": 6.45, "per_area_of_the_cross_section_per_fOhm_m2": 0.844, "the_bulk's_per_fOhm_m2": 0.032, "over_the_bulk's": 26.4, "quanta_with_the_chemical_potential_shifted_by_eV": {"-0.2": 5.7, "-0.1": 5.94, "+0.1": 6.9, "+0.2": 7.14}, "percent_in_the_up_spin": 57, "conductivity_over_the_bulk's_if_all_states_had_one_lifetime": 32.8}}, "density_of_states_at_the_chemical_potential_per_eV_and_atom_of_the_conductor": 0.571, "the_bulk's_density_of_states": 0.0345, "work_function_eV": 4.44, "excess_energy_eV_per_atom": 0.903, "excess_energy_per_nominal_surface_J_m2": 2.96, "moments_in_the_atoms'_spheres_muB": {"least": 0.0, "most": 0.24, "sum": 0.34}}, "RPBE": {"lengths_scaled_by": 1.0087, "ballistic_conductance_along": {"[0001]": {"in_quanta_of_2e2_over_h": 4.36, "per_area_of_the_cross_section_per_fOhm_m2": 0.556, "the_bulk's_per_fOhm_m2": 0.028, "over_the_bulk's": 19.9, "quanta_with_the_chemical_potential_shifted_by_eV": {"-0.2": 5.94, "-0.1": 5.4, "+0.1": 5.87, "+0.2": 7.28}, "percent_in_the_up_spin": 41, "conductivity_over_the_bulk's_if_all_states_had_one_lifetime": 29.9}}, "density_of_states_at_the_chemical_potential_per_eV_and_atom_of_the_conductor": 0.342, "the_bulk's_density_of_states": 0.034, "work_function_eV": 4.17, "excess_energy_eV_per_atom": 0.738, "excess_energy_per_nominal_surface_J_m2": 2.35, "moments_in_the_atoms'_spheres_muB": {"least": -0.3, "most": 0.38, "sum": 0.25}}, "PBEsol+SOC": {"no_result": "It's magnetic in PBEsol, and we added spin–orbit coupling only where there are no moments."}}, "agreement_on_the_conductance_per_area": {"[0001]": {"range_across_methods_as_percent_of_their_mean": 56, "it_is": "above the bulk's in every method"}}, "inside_the_wire": {"about": "In r²SCAN. The shares of the conductance along [0001] weigh each state by its projections on the atoms' spheres, which favour d orbitals.", "a_bond_joins_atoms_of_the_ideal_cut_within_A": 2.67, "percent_of_the_bulk's_bonds_lost": 21, "mean_change_in_a_bond's_length_percent": -2.6, "widest_distance_across_between_nuclei_A": 8.0, "percent_of_atoms_that_lost_a_bond": 62, "percent_of_the_conductance_on_those": 81}, "structure_in_r²SCAN": {"repeat_A": [[2.8862, 0.0, 0.0]], "currents'_directions": {"[0001]": [1.0, 0.0, 0.0]}, "atoms_A": [["Ta", 0.0, 4.875, 7.633], ["N", 1.443, 4.875, 9.31], ["N", 1.443, 3.384, 6.757], ["N", 1.443, 6.366, 6.758], ["Ta", 0.0, 3.36, 10.153], ["Ta", 0.0, 6.39, 10.153], ["Ta", 0.0, 2.02, 7.678], ["N", 1.443, 2.08, 9.177], ["Ta", 0.0, 7.73, 7.678], ["N", 1.443, 7.67, 9.177], ["Ta", 0.0, 3.504, 5.115], ["Ta", 0.0, 6.247, 5.115], ["N", 1.443, 3.534, 11.755], ["N", 1.443, 6.216, 11.755], ["N", 1.443, 4.875, 4.426], ["Ta", 0.0, 4.875, 12.461]], "their_moments_muB": [0.03, 0.0, -0.01, -0.01, 0.02, 0.02, 0.49, 0.02, 0.49, 0.02, -0.22, -0.22, 0.01, 0.01, 0.01, -0.35]}, "notes_on_the_results": {"doubts": ["It has moments in r²SCAN, unlike the bulk in these runs. r²SCAN tends to overestimate a metal's moments, so they may be too large or spurious.", "In r²SCAN two starts ended in different states of the spins, and this is the lowest that we found."]}, "run_times": ["r²SCAN relaxation of a bulk crystal, in VASP, 2 runs (2 atoms): 12 to 44 s each on 16 vCPUs (AMD EPYC, Intel Xeon).", "r²SCAN bands of a bulk crystal, in VASP (2 atoms): 494 s on 16 vCPUs (AMD EPYC).", "PBEsol relaxation of a bulk crystal, in VASP, 2 runs (2 atoms): 13 to 15 s each on 16 vCPUs (Intel Xeon).", "PBEsol bands of a bulk crystal, in VASP (2 atoms): 133 s on 16 vCPUs (Intel Xeon).", "RPBE relaxation of a bulk crystal, in VASP, 2 runs (2 atoms): 20 to 30 s each on 16 vCPUs (AMD EPYC).", "RPBE bands of a bulk crystal, in VASP (2 atoms): 160 s on 16 vCPUs (AMD EPYC).", "PBEsol bands with spin–orbit coupling of a bulk crystal, in VASP (2 atoms): 772 s on 16 vCPUs (AMD EPYC).", "PBEsol relaxation of a wire, in VASP, 2 runs (16 atoms): 242 to 284 s each on 32 vCPUs (AMD EPYC, Intel Xeon).", "r²SCAN relaxation of a wire, in VASP, 2 runs (16 atoms): 354 to 394 s each on 32 vCPUs (Intel Xeon).", "r²SCAN single point of a wire, in VASP, 8 runs (16 atoms): 338 to 2,335 s each on 32 vCPUs (AMD EPYC, Intel Xeon).", "r²SCAN bands of a wire, in VASP, 2 runs (16 atoms): 1,638 to 3,032 s each on 32 vCPUs (Intel Xeon).", "r²SCAN single point of a bulk crystal, in VASP (2 atoms): 26 s on 16 vCPUs (AMD EPYC).", "PBEsol bands of a wire, in VASP, 2 runs (16 atoms): 1,130 to 1,324 s each on 32 vCPUs (AMD EPYC, Intel Xeon).", "PBEsol single point of a wire, in VASP, 2 runs (16 atoms): 123 to 212 s each on 32 vCPUs (Intel Xeon).", "PBEsol single point of a bulk crystal, in VASP (2 atoms): 10 s on 16 vCPUs (AMD EPYC).", "RPBE bands of a wire, in VASP, 2 runs (16 atoms): 1,203 to 1,479 s each on 32 vCPUs (AMD EPYC).", "RPBE single point of a wire, in VASP, 2 runs (16 atoms): 172 to 366 s each on 32 vCPUs (AMD EPYC).", "RPBE single point of a bulk crystal, in VASP (2 atoms): 18 s on 16 vCPUs (AMD EPYC).", "r²SCAN relaxation and then bands of a wire, in VASP (16 atoms): 4,203 s on 32 vCPUs (Intel Xeon)."]}